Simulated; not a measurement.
{"formula": "Bi2CdCoO6", "space_group": "P1", "property": "electric field gradients and quadrupole couplings", "method": {"name": "r²SCAN+U (U = 2.3 eV on Co)", "program": "dft", "known_error": "In our tests on 74 crystals, none a known magnet or with a U, 83 quadrupole couplings lay typically 10% from the measured ones, but small ones can be far off, and in four salts with nearly degenerate d orbitals Fe's Mössbauer splittings were mostly 1.6 to 3 times too large."}, "notes": ["The gradients are for atoms at rest. Vzz is the tensor's principal value of largest size. A coupling is the size of eQVzz/h, for the isotope's tabulated quadrupole moment Q (Stone, IAEA, INDC(NDS)-0833, 2021, and for Bi arXiv:2503.19488). A site's number counts its element's sites in the structure's order. The gradients are calculated with harder PAW data than usual, which can change the gradients at elements other than Bi by about a tenth.", "Spin–orbit coupling is left out, which can move the gradients at and beside Bi. In our tests it moved some heavy elements' by next to nothing, and Bi's in Bi₂Se₃ by over half.", "The gradients are those of the magnetic state, whose order, uneven filling of the orbitals or slight distortion can give a site a gradient or an asymmetry that the structure's symmetry forbids. Where it makes a site's atoms differ, the largest is given. An NQR line leaves out the hyperfine field of that order, which would split it.", "The remaining notes are on the crystal's structure and ground state.", "In our tests on oxides, the gap in r²SCAN with a U missed measured ones by 0.5 eV on average, and was about as often too wide as too narrow.", "r²SCAN+U can choose the wrong magnetic order, or give one to a crystal that really has none.", "With a U, an order of the d orbitals can distort a crystal far more than it really does."], "caution": "The crystal's structure or ground state is in some doubt; see the notes after the results.", "structure": {"cell": {"a": 5.564, "b": 5.579, "c": 6.004, "alpha": 117.53, "beta": 90.1, "gamma": 119.83}, "sites": [["Bi", "1a", 0, 0, 0], ["Bi", "1a", 0.484, 0.967, 0.4501], ["Cd", "1a", 0.2706, 0.5407, 0.8115], ["Co", "1a", 0.7867, 0.5786, 0.3713], ["O", "1a", 0.083, 0.5035, 0.1823], ["O", "1a", 0.194, 0.0518, 0.644], ["O", "1a", 0.4275, 0.0958, 0.1759], ["O", "1a", 0.5955, 0.785, 0.644], ["O", "1a", 0.675, 0.7549, 0.1796], ["O", "1a", 0.8554, 0.4504, 0.6442]], "relaxed_in": "r²SCAN+U (U = 2.3 eV on Co)", "starting_structure": "a calculated one from the Alexandria database"}, "values": {"sites": {"Bi1": {"Vzz_1e21_V_per_m2": 9.82, "asymmetry": 0.31, "Vzz_axis": "at 71° to its shortest bond (to O)", "isotope": "209Bi", "quadrupole_coupling_size_MHz": 100, "highest_NQR_line_MHz": 16.6}, "Bi2": {"Vzz_1e21_V_per_m2": 5.96, "asymmetry": 0.09, "Vzz_axis": "at 64° to its shortest bond (to O)", "isotope": "209Bi", "quadrupole_coupling_size_MHz": 60.8, "highest_NQR_line_MHz": 10.1}, "Cd": {"Vzz_1e21_V_per_m2": 5.19, "asymmetry": 0.04}, "Co": {"Vzz_1e21_V_per_m2": 10.0, "asymmetry": 0.31, "isotope": "59Co", "quadrupole_coupling_size_MHz": 102, "highest_NQR_line_MHz": 21.6}, "O1": {"Vzz_1e21_V_per_m2": 6.59, "asymmetry": 0.47, "isotope": "17O", "quadrupole_coupling_size_MHz": 4.08, "highest_NQR_line_MHz": 1.18}, "O2": {"Vzz_1e21_V_per_m2": 9.48, "asymmetry": 0.43, "isotope": "17O", "quadrupole_coupling_size_MHz": 5.87, "highest_NQR_line_MHz": 1.7}, "O3": {"Vzz_1e21_V_per_m2": 6.19, "asymmetry": 0.5, "isotope": "17O", "quadrupole_coupling_size_MHz": 3.83, "highest_NQR_line_MHz": 1.1}, "O4": {"Vzz_1e21_V_per_m2": 9.05, "asymmetry": 0.44, "isotope": "17O", "quadrupole_coupling_size_MHz": 5.6, "highest_NQR_line_MHz": 1.62}, "O5": {"Vzz_1e21_V_per_m2": 6.51, "asymmetry": 0.44, "isotope": "17O", "quadrupole_coupling_size_MHz": 4.03, "highest_NQR_line_MHz": 1.17}, "O6": {"Vzz_1e21_V_per_m2": 9.57, "asymmetry": 0.47, "isotope": "17O", "quadrupole_coupling_size_MHz": 5.92, "highest_NQR_line_MHz": 1.71}}}, "ground_state": {"method": "r²SCAN+U", "program": "dft", "energy_above_hull_meV_per_atom": 65, "magnetic_order": "antiferromagnetic"}, "notes_on_the_results": {"notes": ["By Löwdin's projections, Bi1's p orbital along the axis of Vzz holds 0.53 electrons, and the two across it 0.54 each on average; Bi2's p orbital along the axis of Vzz holds 0.58 electrons, and the two across it 0.58 each on average. These counts move charge from anions to cations, so they compare only between sites with like neighbours, and to about 0.03 electron. In our tests an imbalance of under 0.2 electron followed the gradient poorly.", "The remaining notes are on the crystal's structure and ground state.", "The crystal's structure is within 0.1 Å of space group R3.", "The crystal's relaxation began in space group R3 with 10 atoms in the primitive cell, and didn't keep that symmetry.", "The electrons with a U may settle in several states, and this is the lowest that a search found in this cell."]}, "run_times": {"this_property": ["r²SCAN+U single point with electric field gradients (20 atoms, 144 k-points, spin-polarised, 800 eV cutoff): 3.0 min on 16 vCPUs (Intel Xeon).", "r²SCAN+U single point (20 atoms, 144 k-points, spin-polarised): 2.8 min on 16 vCPUs (Intel Xeon).", "Together these used 91 vCPU-minutes."]}}